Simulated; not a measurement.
{"molecule": "SnH2(vinyl)", "what": "The cross section and rate for the ionisation of dihydrido(vinyl)tin by electrons, with its polarisability, in the gas", "formula": "C2H5Sn", "ligands": {"vinyl": "vinyl"}, "about": "Each species is calculated as one molecule in vacuum, in its lowest form found. Molecules are chosen to fill series, and some have never been made.", "series": ["The ions of MH2(vinyl), in the gas", "The ions of SnH2X, in the gas", "The ions of SnHₙ(vinyl), in the gas", "The ions of SnH₃₋ₙ(vinyl)ₙ, in the gas"], "method": {"structure": "The lowest form found of the neutral, a doublet, from starts that the learned potential OrbMol-v2 proposed. It was relaxed in ωB97X-D3(BJ), in PySCF.", "cross_section": "The binary-encounter-Bethe (BEB) model of Kim and Rudd (Phys. Rev. A 50, 3954), a formula with no fitted constant, on the binding and kinetic energies of Hartree–Fock orbitals from PySCF 2.15.1. Those are in def2-TZVP. The level with the largest share (95%) of the orbital that ωB97X-D3(BJ)'s ion lacks is moved to ωB97M-V's vertical ionisation energy, as is any that lies above that, and the others keep Hartree–Fock's energies, which are often too deep. The rates depend strongly on those levels, so they're rougher than the peak. It's the total over all the ions that a collision gives, but leaves out excitation followed by autoionisation. Orbitals of like energies are listed together. Atoms beyond Ne have that basis uncontracted, and SBKJC core potentials, after Huo and Kim (Chem. Phys. Lett. 319, 576). Ionisation from those cores is left out.", "on_G₀W₀'s_levels": "The same sum, on ωB97X-D3(BJ)'s orbitals in that basis, with their binding energies from PySCF's G₀W₀ (density-fitted, by analytic continuation), and with no level moved. Each estimates a band of the photoelectron spectrum, without spin–orbit coupling, though beyond about 20 eV a real band often breaks up into satellites. Levels that DFT puts deeper than 40 eV only keep DFT's energies, and are marked so. A level's make-up is Löwdin's, in the free atoms' orbitals. Each spin has levels of its own, which only roughly stand for the ion's multiplets.", "dipole_and_polarisability": "ωB97M-V without its VV10 term, in PySCF, with all electrons in x2c-TZVPPall and diffuse functions. The polarisability is the electronic part alone, from the dipole in small static fields."}, "checks_against_measurements": ["On 13 measured peak cross sections of main-group molecules (etchants, CO2 and halides of Si, Ga, Ge and Sn), BEB on Hartree–Fock's levels is off by a mean of 1.54 Å² (20.6%), and it misses the limits that were set beforehand (20% in values, 50% in their differences, and 85% of those with the right sign). Its mean signed error is -9.8%, and its largest is 3.71 Å². Its differences between related molecules are 38% off, and 10 of the 11 that are clearly not zero have the right sign. On those 13, BEB on G₀W₀'s levels is off by 22.7%, and misses the limits too. On 7 more (alcohols, oxides of nitrogen and C2H2), which are too few to judge, the two are off by 12.5% and 20.6%, or 16.1% and 19.5% with a rough value for SiMe4.", "The rates, and the cross sections away from the peak, aren't checked.", "On 240 measured photoelectron bands up to 20 eV, of 50 small closed-shell molecules with no metal (matched in order), G₀W₀ is off by a mean of 0.24 eV (1.6%) and at most 1.0 eV, which passes the limit of 3% that was set beforehand. On 58 measured first bands of closed shells, many with heavy atoms, G₀W₀ is off by a mean of 0.15 eV (1.3%) and at most 0.5 eV, which passes the limit of 3% that was set beforehand. Radicals' aren't checked.", "On 16 measured polarisabilities (of hydrides, halides, three metallocenes and OsO4), ωB97M-V is off by a mean of 0.31 Å³ (3.6%), which passes the limit of 6% that was set beforehand, as do its trends. It had no case like this one, so this counts as unchecked."], "vertical_ionisation_energy_eV": {"ωB97M-V": 7.75, "PBE0-D3(BJ)": 7.74, "r²SCAN-D4": 7.8, "B2GP-PLYP-D3(BJ)": 7.71, "CCSD(T)": 7.78}, "Hartree–Fock_orbitals_[binding_eV,kinetic_eV,electrons]": [[8.3, 13.4, 1, "moved to the ionisation energy"], [10.6, 25.3, 1], [10.9, 25.2, 1], [11.4, 23.4, 2], [11.8, 12.6, 1], [12.2, 12.7, 1], [15.0, 25.8, 1], [15.2, 28.8, 1], [16.4, 25.8, 1], [16.8, 26.7, 1], [17.6, 18.7, 1], [18.2, 15.0, 1], [21.2, 31.8, 2], [28.1, 40.5, 2], [305.7, 435.9, 4]], "BEB_cross_section_Å²": {"8 eV": 0.0488, "10 eV": 0.445, "12 eV": 1.03, "15 eV": 2.5, "20 eV": 4.8, "30 eV": 7.81, "50 eV": 9.75, "70 eV": 9.84, "100 eV": 9.19, "200 eV": 6.88, "500 eV": 3.86, "1000 eV": 2.3}, "its_peak": {"eV": 61, "Å²": 9.9}, "BEB_rate_coefficient_for_Maxwellian_electrons_m³_per_s": {"kT = 2 eV": {"value": 6e-16, "with_the_methods'_highest_and_lowest_ionisation_energies": [5.9e-16, 6.1e-16]}, "kT = 3 eV": {"value": 3.6e-15, "with_the_methods'_highest_and_lowest_ionisation_energies": [3.6e-15, 3.7e-15]}, "kT = 5 eV": {"value": 1.9e-14, "with_the_methods'_highest_and_lowest_ionisation_energies": [1.9e-14, 1.9e-14]}, "kT = 10 eV": {"value": 8.3e-14, "with_the_methods'_highest_and_lowest_ionisation_energies": [8.2e-14, 8.3e-14]}}, "on_G₀W₀'s_levels": {"G₀W₀_levels_[binding_eV,kinetic_eV,electrons,make-up]": [[8.0, 13.9, 1, "64% Sn 5p"], [10.4, 26.7, 1, "83% C 2p"], [10.7, 25.4, 2, "64% C 2p"], [11.1, 23.4, 1, "59% C 2p, 21% H 1s"], [11.5, 13.1, 1, "61% H 1s, 34% Sn 5p"], [11.8, 13.3, 1, "61% H 1s, 33% Sn 5p"], [14.1, 29.7, 2, "55% C 2p, 34% H 1s"], [15.4, 26.7, 2, "54% C 2p, 30% H 1s"], [16.4, 16.2, 1, "40% C 2p, 28% Sn 5s"], [16.7, 15.3, 1, "35% Sn 5s, 32% C 2p"], [19.1, 31.7, 2, "32% C 2s, 30% H 1s"], [24.3, 41.0, 2, "65% C 2s"], [279.7, 435.5, 4, "99% C 1s", "DFT's"]], "BEB_cross_section_Å²": {"8 eV": 0.00586, "10 eV": 0.37, "12 eV": 1.07, "15 eV": 2.66, "20 eV": 5.23, "30 eV": 8.48, "50 eV": 10.5, "70 eV": 10.5, "100 eV": 9.82, "200 eV": 7.33, "500 eV": 4.1, "1000 eV": 2.44}, "its_peak": {"eV": 60, "Å²": 10.6}, "BEB_rate_coefficient_for_Maxwellian_electrons_m³_per_s": {"kT = 2 eV": 5.8e-16, "kT = 3 eV": 3.7e-15, "kT = 5 eV": 2e-14, "kT = 10 eV": 8.9e-14}, "agreement": "Its first level, at 7.97 eV, is 3% above ωB97M-V's vertical ionisation energy. Its peak is 7% above that on Hartree–Fock's levels, and its rate at kT = 3 eV is 3% above theirs."}, "in_ωB97M-V": {"dipole_moment_D": 0.68, "mean_polarisability_Å³": 10.7}, "atoms_in_ωB97X-D3(BJ)_Å": "Sn 0.000 0.000 0.000; H -0.581 0.110 1.610; H -0.205 1.502 -0.804; C 2.911 0.174 -0.846; C 2.072 -0.446 -0.020; H 2.576 0.945 -1.536; H 3.974 -0.055 -0.866; H 2.457 -1.222 0.637", "run_times": ["ωB97X-D3(BJ) relaxations of a neutral species, with its vibrations, and its single points in four functionals and with spin–orbit coupling, and its ions at that structure, its Hartree–Fock orbitals and its dipole in small fields, in PySCF (8 atoms): 499 s on 4 vCPUs (AMD EPYC).", "ωB97X-D3(BJ) single points of a neutral and its cation, with the neutral's Hartree–Fock orbitals and G0W0 levels, in PySCF (8 atoms): 29 s on 4 vCPUs (Intel Xeon)."]}